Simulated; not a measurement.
{"material": "amorphous SiO₂/largely crystalline HfO₂ with an oxide layer of 75% Sm and 25% P", "family": "dipole layers between amorphous silica and largely crystalline hafnia", "design": {"dopant": "Sm", "codopant": "P", "share": 25}, "added_cations_1e14_per_cm2": {"P": 1.81, "Sm": 5.44}, "method": "Learned potentials made this structure. NEP89 quenched the two films, and PET-MAD relaxed them, and then, with every mass set to 25 u, melted the middle of the stack at 5000 K, held it at 3200 K for 4.5 ps, cooled it to 1400 K in 9 ps and then to 100 K, and relaxed it. r²SCAN in our DFT code at 500 eV (PAW, Γ point, dipole correction) then relaxed it for up to 12 steps, towards 0.12 eV/Å. Atoms tagged 0 stayed where the potentials put them, and those tagged 2 moved as one body. The undoped stacks' and crystalline oxides' values were calculated beforehand in our DFT code, with the same PAW files. A threshold shift is the vacuum step of a blank, which is the same stack with a layer of HfO₂, less this stack's. The learned potential is poor for open 4f shells, so it melted Y in place of Sm, and only the DFT relaxation tells the two apart. There Sm is trivalent, with its 4f electrons held in the core, so their levels are left out of the gap. In trials with P alone, no chain of bonds joined the silica to the hafnia in 3 of 16 cells. The shift of such a cell is that of two separate faces with the oxide between them, and not of a bonded gate stack.", "check_against_measurements": "This method missed its check: for six elements, differences between mean shifts were 0.32 V off, where 0.25 was allowed and predicting no change gives 0.44. That supports a large change's direction, and not its size. The other quantities are unchecked. No measured shift was compared for P. No measured shift was compared for Sm.", "limits": "There is no silicon channel, gate metal or fixed charge, and the layer was put at the interface by hand. The potentials have no explicit long-range electrostatics. PET-MAD's energies favour large dipoles more than r²SCAN's do, so it probably exaggerates differences between layers. The slab's free faces can set its gap. The melt's height is fixed by an assumed volume for each oxide, which the added thickness mostly repeats.", "note": "This is one small glass. Its step scatters from glass to glass by 0.6 to 1.2 V, depending on the layer, so only the mean of many is a prediction. A state's shares are as our DFT code divides it among the atoms, and another division would give other shares.", "caution": "Some of these results are doubtful; see the notes after them.", "zero_of_the_shifts": "The blank only adds HfO₂ to HfO₂, which should shift nothing, yet its vacuum step lies 0.26 ± 0.05 V from that of the stack with no layer, for an unknown cause. So the zero of these shifts is unsure by about that much, and those from the blank were mostly more negative than the measured ones.", "threshold_shift_of_all_cells_V": {"mean": -0.531, "standard_error": 0.08, "cells": 126, "mean_from_the_stack_with_no_layer": -0.278}, "r2SCAN": {"vacuum_step_hafnia_less_silica_eV": -2.02, "slab_gap_eV": 4.157, "highest_filled_state_shares": {"O": 0.94, "Si": 0.03, "Hf": 0.0, "Sm": 0.02, "P": 0.0}, "lowest_empty_state_shares": {"O": 0.4, "Si": 0.0, "Hf": 0.59, "Sm": 0.01, "P": 0.0}, "threshold_shift_V": 0.191, "largest_force_left_eV_per_angstrom": 0.092, "dopants": {"P": {"effective_coordination_number": 3.94, "oxygen_bond_angstrom": 1.536, "share_of_its_oxygens_on_Si": 0.25, "share_of_its_oxygens_on_Hf": 0.38}, "Sm": {"effective_coordination_number": 5.19, "oxygen_bond_angstrom": 2.293, "share_of_its_oxygens_on_Si": 0.39, "share_of_its_oxygens_on_Hf": 0.57}}, "Si_O_Si_bridges": 42, "oxygens_on_one_Si": 12, "O_O_bonds": 0}, "structure_from_the_learned_potentials": {"cell_angstrom": [10.5, 10.5, 29.0], "elements": "O O Si O O Si O O O O Si Si O Si O O Si Si Si O Si O O O Si Si O O O O Si Si O O O O Si O O O O O Si O Si Si O Si O O O O Si O O O O O O O O Si O Si Si Si O O Si O O O O O Hf O O O O O O Hf Hf Hf Hf O Hf Hf O O O O O O O Hf O Hf O O O O O O Hf O Hf Hf O O Hf O Hf O O O O O Hf Hf Hf O O Hf O O O Hf O O O Hf Hf O O Hf O O O O Hf Hf O O Sm O O O Sm Sm O P O P O O O O O Sm Sm Sm O O O O", "tags": "1001110011011110011100101001010001101000000101000011000101100111111101012112212121111221111122222121122112221122212211111111222211122122121122221111111111111111111111", "positions_angstrom": [[10.243, 6.051, 9.918], [4.109, 6.675, 7.168], [1.584, 4.051, 7.691], [6.929, 0.378, 13.492], [7.517, 5.919, 10.37], [1.341, 5.815, 10.137], [2.352, 7.379, 5.415], [8.678, 5.124, 7.308], [3.775, 1.906, 9.983], [8.854, 3.357, 9.453], [1.629, 8.667, 6.136], [8.992, 6.031, 10.971], [9.665, 9.938, 12.643], [1.643, 8.716, 9.363], [1.133, 0.661, 14.126], [1.655, 8.47, 7.762], [7.398, 9.168, 8.224], [1.911, 6.827, 12.779], [6.888, 1.929, 12.892], [3.587, 3.176, 12.402], [3.836, 0.393, 5.993], [2.869, 3.189, 7.223], [5.743, 8.519, 12.707], [0.127, 3.354, 7.527], [4.915, 7.167, 12.39], [7.943, 5.652, 5.944], [7.91, 9.407, 5.124], [0.293, 9.01, 10.268], [6.96, 10.434, 7.304], [0.893, 8.043, 12.653], [5.672, 6.67, 7.588], [6.789, 10.482, 5.684], [5.194, 10.15, 5.443], [2.558, 10.025, 9.591], [1.611, 5.576, 11.764], [5.534, 3.272, 6.35], [10.206, 8.671, 11.748], [0.074, 8.82, 5.648], [6.182, 8.06, 8.284], [6.534, 6.389, 6.257], [7.602, 4.289, 5.072], [2.514, 9.981, 5.741], [3.943, 3.288, 5.994], [5.113, 10.155, 9.828], [9.007, 8.393, 5.85], [10.088, 0.139, 14.094], [3.984, 0.674, 7.599], [2.973, 6.073, 6.162], [8.116, 2.613, 6.975], [3.692, 1.853, 5.239], [9.12, 4.64, 11.794], [1.8, 4.533, 9.272], [9.042, 3.619, 7.823], [3.614, 4.779, 5.34], [7.008, 1.477, 5.039], [5.131, 6.489, 10.96], [8.846, 6.849, 5.297], [2.125, 7.223, 9.875], [10.248, 6.512, 15.825], [8.65, 8.45, 7.448], [5.913, 5.393, 8.556], [3.876, 0.435, 9.218], [0.153, 2.56, 11.419], [9.216, 3.14, 11.076], [4.54, 2.697, 11.184], [6.02, 5.371, 10.162], [9.06, 7.494, 11.718], [5.512, 3.928, 10.669], [7.038, 2.917, 5.809], [7.888, 9.56, 9.682], [1.665, 5.462, 6.913], [5.636, 1.617, 11.802], [0.56, 5.978, 23.955], [0.277, 4.352, 14.457], [2.746, 4.174, 19.88], [8.2, 7.719, 21.946], [5.48, 0.724, 22.141], [6.402, 9.578, 16.605], [8.245, 2.468, 23.9], [4.182, 9.532, 20.279], [0.555, 2.478, 23.96], [9.466, 1.101, 16.646], [2.977, 7.811, 19.747], [0.529, 6.111, 17.942], [5.462, 9.672, 18.514], [0.553, 9.481, 23.961], [6.953, 4.219, 23.527], [8.298, 7.747, 19.811], [9.521, 9.488, 20.234], [3.866, 0.672, 18.164], [7.207, 7.108, 18.259], [9.212, 2.345, 20.368], [8.2, 4.217, 21.942], [8.245, 9.464, 23.906], [5.48, 4.224, 22.137], [1.702, 7.729, 23.532], [0.23, 0.726, 22.144], [0.375, 9.425, 18.524], [2.95, 7.735, 21.945], [1.679, 9.688, 19.965], [4.147, 0.104, 14.743], [8.2, 0.716, 21.948], [5.48, 7.727, 22.139], [1.674, 5.874, 19.582], [2.796, 0.895, 19.895], [0.228, 7.729, 22.145], [4.364, 2.474, 22.427], [6.951, 7.719, 23.53], [1.7, 7.978, 18.081], [6.336, 1.055, 19.055], [1.7, 0.729, 23.535], [8.25, 5.963, 23.901], [9.616, 2.473, 22.429], [4.2, 2.475, 20.279], [5.804, 2.472, 23.955], [2.996, 9.48, 23.905], [3.914, 4.193, 18.288], [9.81, 4.603, 18.125], [8.56, 4.033, 19.49], [5.717, 9.641, 14.667], [8.197, 0.664, 19.648], [1.686, 2.511, 19.624], [4.418, 7.92, 18.323], [5.236, 2.601, 18.321], [2.951, 4.227, 21.941], [3.001, 5.979, 23.896], [2.998, 2.482, 23.903], [9.618, 5.973, 22.428], [4.967, 2.407, 16.426], [2.666, 2.88, 14.969], [4.161, 6.065, 20.269], [9.614, 9.476, 22.432], [6.949, 0.719, 23.532], [6.966, 9.31, 19.802], [5.807, 5.972, 23.951], [4.368, 5.976, 22.423], [9.068, 5.92, 20.307], [0.23, 4.224, 22.143], [9.295, 1.487, 14.668], [8.881, 10.102, 17.884], [1.705, 4.226, 23.53], [4.363, 9.476, 22.43], [5.803, 9.472, 23.958], [2.951, 0.733, 21.948], [2.782, 1.094, 15.996], [8.091, 2.166, 11.807], [8.544, 2.137, 18.018], [9.63, 9.659, 15.368], [5.376, 5.918, 18.336], [6.6, 10.032, 11.235], [1.842, 6.279, 14.315], [5.636, 6.673, 15.022], [0.812, 0.569, 17.33], [0.801, 5.521, 15.235], [7.071, 7.187, 15.03], [6.637, 4.065, 18.853], [9.716, 7.697, 18.262], [3.363, 7.448, 12.587], [6.507, 3.07, 13.893], [1.415, 2.796, 13.161], [4.63, 3.673, 14.675], [8.387, 8.156, 16.478], [1.641, 5.194, 16.498], [5.355, 5.535, 16.004], [5.335, 6.026, 13.589], [4.695, 7.848, 15.177]]}, "structure_after_r2SCAN": {"cell_angstrom": [10.5, 10.5, 29.0], "elements": "O O Si O O Si O O O O Si Si O Si O O Si Si Si O Si O O O Si Si O O O O Si Si O O O O Si O O O O O Si O Si Si O Si O O O O Si O O O O O O O O Si O Si Si Si O O Si O O O O O Hf O O O O O O Hf Hf Hf Hf O Hf Hf O O O O O O O Hf O Hf O O O O O O Hf O Hf Hf O O Hf O Hf O O O O O Hf Hf Hf O O Hf O O O Hf O O O Hf Hf O O Hf O O O O Hf Hf O O Sm O O O Sm Sm O P O P O O O O O Sm Sm Sm O O O O", "tags": "1001110011011110011100101001010001101000000101000011000101100111111101012112212121111221111122222121122112221122212211111111222211122122121122221111111111111111111111", "positions_angstrom": [[10.33, 6.026, 9.899], [4.109, 6.675, 7.168], [1.584, 4.051, 7.691], [7.156, 0.423, 13.531], [7.598, 5.886, 10.347], [1.43, 5.801, 10.102], [2.352, 7.379, 5.415], [8.678, 5.124, 7.308], [3.884, 1.881, 9.995], [8.823, 3.362, 9.425], [1.629, 8.667, 6.136], [9.075, 5.979, 10.942], [9.733, 9.906, 12.516], [1.753, 8.693, 9.346], [1.389, 0.459, 13.854], [1.655, 8.47, 7.762], [7.398, 9.168, 8.224], [2.056, 6.847, 12.697], [7.049, 1.952, 12.893], [3.702, 3.211, 12.346], [3.836, 0.393, 5.993], [2.869, 3.189, 7.223], [5.913, 8.478, 12.63], [0.127, 3.354, 7.527], [5.001, 7.191, 12.28], [7.943, 5.652, 5.944], [7.91, 9.407, 5.124], [0.402, 8.966, 10.238], [6.96, 10.434, 7.304], [0.944, 7.987, 12.645], [5.672, 6.67, 7.588], [6.789, 10.482, 5.684], [5.194, 10.15, 5.443], [2.715, 9.956, 9.62], [1.744, 5.574, 11.718], [5.534, 3.272, 6.35], [10.289, 8.608, 11.686], [0.074, 8.82, 5.648], [6.182, 8.06, 8.284], [6.534, 6.389, 6.257], [7.602, 4.289, 5.072], [2.514, 9.981, 5.741], [3.943, 3.288, 5.994], [5.291, 10.21, 9.756], [9.007, 8.393, 5.85], [10.321, 0.08, 13.917], [3.984, 0.674, 7.599], [2.973, 6.073, 6.162], [8.116, 2.613, 6.975], [3.692, 1.853, 5.239], [9.217, 4.58, 11.754], [1.86, 4.5, 9.263], [9.042, 3.619, 7.823], [3.614, 4.779, 5.34], [7.008, 1.477, 5.039], [5.189, 6.478, 10.875], [8.846, 6.849, 5.297], [2.23, 7.192, 9.828], [10.525, 6.477, 15.709], [8.65, 8.45, 7.448], [5.913, 5.393, 8.556], [3.985, 0.419, 9.209], [0.22, 2.489, 11.22], [9.284, 3.099, 10.992], [4.671, 2.686, 11.166], [6.102, 5.349, 10.135], [9.137, 7.439, 11.694], [5.654, 3.893, 10.651], [7.038, 2.917, 5.809], [8.051, 9.532, 9.622], [1.665, 5.462, 6.913], [5.729, 1.636, 11.882], [0.868, 5.782, 23.78], [0.474, 4.39, 14.287], [3.042, 3.968, 19.71], [8.508, 7.523, 21.771], [5.788, 0.528, 21.966], [6.64, 9.466, 16.485], [8.552, 2.272, 23.726], [4.479, 9.348, 20.134], [0.863, 2.282, 23.785], [9.743, 0.968, 16.503], [3.258, 7.634, 19.581], [0.779, 5.936, 17.833], [5.756, 9.497, 18.38], [0.861, 9.285, 23.786], [7.26, 4.023, 23.353], [8.607, 7.558, 19.648], [9.829, 9.3, 20.076], [4.179, 0.476, 18.021], [7.523, 6.944, 18.096], [9.533, 2.152, 20.197], [8.508, 4.021, 21.768], [8.552, 9.268, 23.731], [5.787, 4.028, 21.963], [2.01, 7.533, 23.357], [0.538, 0.53, 21.969], [0.66, 9.254, 18.378], [3.258, 7.539, 21.77], [1.978, 9.506, 19.809], [4.4, 0.009, 14.448], [8.508, 0.52, 21.773], [5.787, 7.531, 21.965], [1.954, 5.66, 19.424], [3.095, 0.704, 19.738], [0.536, 7.533, 21.97], [4.672, 2.278, 22.252], [7.259, 7.523, 23.356], [1.976, 7.797, 17.944], [6.626, 0.867, 18.926], [2.008, 0.533, 23.36], [8.557, 5.767, 23.726], [9.923, 2.277, 22.254], [4.497, 2.282, 20.113], [6.111, 2.276, 23.78], [3.304, 9.284, 23.73], [4.178, 3.947, 18.099], [10.083, 4.403, 17.911], [8.859, 3.808, 19.292], [5.965, 9.57, 14.549], [8.484, 0.474, 19.496], [1.983, 2.314, 19.455], [4.675, 7.776, 18.172], [5.522, 2.383, 18.138], [3.259, 4.031, 21.767], [3.309, 5.783, 23.721], [3.306, 2.286, 23.729], [9.925, 5.777, 22.254], [5.223, 2.201, 16.248], [2.74, 2.757, 14.939], [4.429, 5.865, 20.108], [9.921, 9.28, 22.257], [7.257, 0.523, 23.357], [7.28, 9.123, 19.646], [6.115, 5.776, 23.777], [4.676, 5.78, 22.248], [9.398, 5.72, 20.114], [0.537, 4.028, 21.969], [9.68, 1.491, 14.523], [9.174, 9.945, 17.733], [2.013, 4.03, 23.355], [4.671, 9.28, 22.256], [6.11, 9.276, 23.784], [3.258, 0.537, 21.774], [3.013, 0.878, 15.846], [8.185, 2.098, 11.726], [8.806, 1.967, 17.888], [9.851, 9.633, 15.198], [5.663, 5.726, 18.151], [6.822, 10.085, 11.22], [2.122, 6.266, 14.224], [5.765, 6.635, 14.862], [1.064, 0.402, 17.21], [1.064, 5.49, 15.1], [7.21, 7.11, 14.796], [6.933, 3.832, 18.685], [10.01, 7.535, 18.128], [3.461, 7.564, 12.453], [6.754, 3.145, 13.849], [1.509, 2.717, 13.018], [4.723, 3.635, 14.557], [8.672, 7.982, 16.265], [1.895, 5.1, 16.346], [5.546, 5.476, 15.83], [5.369, 6.019, 13.45], [4.854, 7.809, 15.113]]}, "notes_on_the_results": {"known_limit": "Where our DFT code holds a lanthanide's 4f shell in the core, it uses pslibrary's PAW files with an added f projector. That projector was set by agreement with VASP, so a repeat in VASP isn't wholly independent. "}, "run_times": ["melt and quench of 2 cells with the learned potential PET-MAD, 64 runs (166 atoms): 2,978 to 6,451 s each on 4 vCPUs (AMD EPYC, Intel Xeon).", "r²SCAN relaxation in our DFT code, 128 runs (166 atoms): 169 to 1,270 s each on 16 vCPUs (AMD EPYC, Intel Xeon).", "HSE06 single point in our DFT code, 3 runs (166 atoms): 434 to 578 s each on 16 vCPUs (AMD EPYC)."]}